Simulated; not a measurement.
{"formula": "La2Cu3Sn6", "space_group": "Cmcm", "property": "relaxed structure and formation energy", "method": {"name": "r²SCAN", "program": "dft", "known_error": "On alloys and other crystals with few anions or none in our tests, it missed measured formation enthalpies by 0.05 eV per atom and volumes by 1.5% on average. Its competing phases and elements may have used any of our builds. Put on one zero, their energies agreed within 0.13 meV per atom in nine of ten, but about one magnetic run in fifty ended in another state."}, "notes": ["A learned potential took the relaxation's first steps, and DFT finished it. No distortion of lower symmetry was looked for, except any that an order of spins or orbitals brings, so the crystal may be unstable against one.", "The values with spin–orbit coupling rest on a further run, with no atom moved. All the others leave it out.", "The hull is built from a list of measured and predicted phases of these elements, in the same method. Most of those were relaxed by a learned potential and then loosely by DFT, which in a few left the potential's cell as it was.", "In our tests the cohesive energies of 22 transition metals missed by 0.4 eV per atom on average, and a compound carries its elements' errors in proportion.", "The states at the Fermi level are averaged over about 0.1 eV.", "A label such as La1 counts that element's sites, in the structure's order.", "The formation energy is relative to double hcp La, fcc Cu and grey Sn.", "r²SCAN puts grey tin, the reference for Sn, about 0.1 eV per atom too far below white tin, the metal (against the real difference in Mehl et al., arXiv:2010.07168). So a metal's formation energy can be about 0.1 eV too high for each Sn atom, as our fit to measured intermetallics also finds, with a wide scatter. That changes its energy above the hull only where elemental Sn is a competing phase."], "caution": "Some of these results are doubtful; see the notes after them.", "values": {"formation_energy_eV_per_atom": -0.446, "energy_above_hull_meV_per_atom": 1, "cohesive_energy_eV_per_atom": 4.0, "band_gap_eV": 0.0, "states_at_fermi_level_per_eV_per_atom": 0.3, "unenhanced_sommerfeld_coefficient_mJ_per_K2_per_mol_of_atoms": 0.71, "density_g_per_cm3": 7.48, "volume_Å3_per_atom": 23.84, "magnetic_order": "none", "formation_energy_with_spin_orbit_eV_per_atom": -0.446, "band_gap_with_spin_orbit_eV": 0.0, "states_at_fermi_level_with_spin_orbit_per_eV_per_atom": 0.3, "dimensions_of_bonding": 3, "is_polar": false, "nearest_neighbours_Å": {"Cu–Sn": 2.6, "La–Cu": 3.25, "La–Sn": 3.32}, "neighbours": {"La1": "8 Sn (2 at 3.32, 2 at 3.40 and 4 at 3.45 Å) and 6 Cu (4 at 3.35 and 2 at 3.50 Å) [1 more Sn at 3.64 Å]", "La2": "6 Cu (4 at 3.25 and 2 at 3.49 Å) and 8 Sn (2 at 3.33, 2 at 3.40 and 4 at 3.45 Å) [1 more Sn at 3.88 Å]", "Cu1": "5 Sn (1 at 2.60 and 4 at 2.67 Å) and 4 La (2 at 3.49 and 2 at 3.50 Å)", "Cu2": "4 Sn (2 at 2.63 and 2 at 2.64 Å), 3 Cu (1 at 2.97 and 2 at 3.19 Å) and 4 La (2 at 3.25 and 2 at 3.35 Å)", "Sn1": "4 Cu at 2.63 Å and 4 La (2 at 3.32 and 2 at 3.33 Å) [1 more La at 3.88 Å]", "Sn2": "5 Cu (1 at 2.60 and 4 at 2.64 Å) and 4 La at 3.40 Å [1 more La at 3.64 Å]", "Sn3": "1 Cu at 2.67 Å, 5 Sn (3 at 2.87 to 2.99 and 2 at 3.39 to 3.40 Å) and 2 La at 3.45 Å"}, "lowest_mixture_of_other_formulas": [{"formula": "LaCu2Sn2", "space_group": "P4/nmm", "share_of_atoms": 0.606, "formation_energy_eV_per_atom": -0.501, "structure_is_from": "the Materials Project"}, {"formula": "La2CuSn6", "space_group": "Amm2", "share_of_atoms": 0.273, "formation_energy_eV_per_atom": -0.526, "structure_is_from": "Alexandria"}, {"formula": "Sn", "share_of_atoms": 0.121}], "energy_above_that_mixture_meV_per_atom": 1}, "structure": {"cell": {"a": 6.378, "b": 25.761, "c": 6.384}, "sites": [["La", "4c", 0, 0.0933, 0.25], ["La", "4c", 0, 0.4065, 0.25], ["Cu", "4c", 0, 0.8511, 0.25], ["Cu", "8e", 0.2675, 0, 0], ["Sn", "4c", 0, 0.5572, 0.25], ["Sn", "4c", 0, 0.952, 0.25], ["Sn", "16h", 0.2342, 0.3054, 0.5163]], "relaxed_in": "r²SCAN", "before_relaxation": {"source": "a guess, made by putting other elements into another crystal's structure, and relaxing or resizing it with learned potentials", "space_group": "Cmcm", "cell": {"a": 6.369, "b": 25.711, "c": 6.371}, "sites": [["La", "4c", 0, 0.0941, 0.25], ["La", "4c", 0, 0.4053, 0.25], ["Cu", "4c", 0, 0.849, 0.25], ["Cu", "8e", 0.2643, 0, 0], ["Sn", "4c", 0, 0.5573, 0.25], ["Sn", "4c", 0, 0.9498, 0.25], ["Sn", "16h", 0.2342, 0.3054, 0.516]]}}, "notes_on_the_results": {"notes": ["Learned potentials relaxed some other structures of this formula and put them higher, and DFT didn't calculate them, so one may still be lower. The nearest is in space group I4mm, and is estimated to lie about 20 meV per atom higher.", "The relaxed crystal is itself among the listed phases, one built by analogy with a form of La₂Zn₃Ge₆.", "No lower state came from starting with parallel spins."]}, "run_times": {"relaxation_and_ground_state": ["The learned potential PET-MAD, first guess at the structure, which DFT may not use (22 atoms): 13 s on 4 vCPUs (AMD EPYC).", "r²SCAN single point, 2 runs (22 atoms): 23 s (72 k-points, light settings) and 26 s (24 k-points, spin-polarised) on 4 vCPUs (AMD EPYC).", "r²SCAN single point, 3 runs (22 atoms): from 14 s to 26 s (both of those: 72 k-points, spin-polarised, light settings) on 16 vCPUs, summing to 60 s.", "r²SCAN relaxation (22 atoms, 80 k-points, 6 steps): 18 s on 16 vCPUs (AMD EPYC).", "r²SCAN single point with band energies (22 atoms, 100 k-points, bands at 99 k-points): 41 s on 16 vCPUs (AMD EPYC).", "r²SCAN single point with density of states (22 atoms, 60 k-points, 480-point k-mesh for the density of states): 53 s on 16 vCPUs (Intel Xeon).", "r²SCAN+SOC single point with density of states (22 atoms, 60 k-points, 480-point k-mesh for the density of states): 1.8 min on 16 vCPUs (Intel Xeon).", "Together these used 78 vCPU-minutes."]}}